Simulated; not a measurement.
{"formula": "Fe2ZrSi", "space_group": "Fm-3m", "property": "band gap", "method": {"name": "HSE06, without phonons or spin–orbit coupling, but for the values that name the coupling", "program": "dft", "known_error": "In our tests on eight compounds of Cr, Fe, Co or Ni without moments, HSE06's gap was always wider than the measured one, by 0.5 to 2.3 eV, about as much as it lay above plain r²SCAN's."}, "notes": ["The remaining notes are on the crystal's structure and ground state.", "r²SCAN puts the magnetic metals Cr, Fe and Co too low in energy beside many of their compounds, so one that has been made can seem unstable, most of all where that element is among its competing phases."], "structure": {"cell": {"a": 5.891}, "sites": [["Fe", "8c", 0.25, 0.25, 0.25], ["Zr", "4a", 0, 0, 0], ["Si", "4b", 0.5, 0.5, 0.5]], "relaxed_in": "r²SCAN", "starting_structure": "a calculated one from the Open Quantum Materials Database"}, "values": {"band_gap_eV": 2.1, "gap_type": "indirect", "valence_top_at": "Γ", "conduction_bottom_at": "X", "least_direct_gap_eV": 2.14, "least_direct_gap_at": "Γ", "band_gap_with_spin_orbit_eV": 2.07}, "ground_state": {"method": "r²SCAN", "program": "dft", "energy_above_hull_meV_per_atom": 257, "band_gap_eV": 0.78, "magnetic_order": "none"}, "notes_on_the_results": {"notes": ["The gap with spin–orbit coupling is HSE06's, less the 0.03 eV that the coupling takes from the gap in r²SCAN on this structure."]}, "run_times": {"this_property": ["HSE06 single point with band energies (4 atoms, 7×7×7 k-mesh, bands at 3 k-points): 6 s on 16 vCPUs (AMD EPYC).", "r²SCAN+SOC single point with band energies (4 atoms, 7×7×7 k-mesh, with a search for the band edges over many further k-points): 12 s on 4 vCPUs (Intel Xeon).", "Together these used 2.4 vCPU-minutes.", "Of these, the runs added for a study of the band edges with spin–orbit coupling (methods run: r²SCAN+SOC) used 48 vCPU-seconds.", "A calculation may also rest on runs that weren't added for it."]}}